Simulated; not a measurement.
{"formula": "GaN", "space_group": "P6_3mc", "property": "a dopant's or impurity's charge states, levels and formation energy", "of": {"defect": "Mn on Ga's site"}, "series": ["Guests on Ga's site in GaN (P6_3mc)", "Mn on Ga's site in different crystals"], "results": {"r²SCAN": {"method": {"name": "r²SCAN supercell at one k-point, searched from several starting structures in PBEsol, corrected for its size, and set against HSE06's band edges, with the energies of the states that are stable or nearly so from a larger supercell of 140 atoms", "program": "VASP 6.6.1 for the supercells and the alignment of the band edges, and our DFT code for the host's permittivities, gap in HSE06 and competing phases, with our own scripts for the search, the relaxations and the size correction", "known_error": "As it's run here, against 45 measured levels of 3d metals on a site (19 in Si or Ge), this method was 0.21 eV off on average, or 17% of the gap (101% at worst), and mostly too high, where guessing mid-gap is 24% off. Any that it didn't find in the gap (8) count as at its edge. That missed our pass mark, since it often mistook the change from one guest to another. As it's run here, 30 levels of 3d metals were 0.19 eV from measured ones on average, or 22% of their mean depth, and mostly too high. Any that it didn't find in the gap (1) count as at its edge. The tests of the method as it's run here weren't blind: the calculation, and our rules for which values count, were refined after results on those cases had been seen, though nothing was fitted to them. With earlier builds and no larger supercell, a blind test passed our mark on 28 levels of Ti to Cu, nearly all in tetrahedral semiconductors, whose depths were 0.18 eV from measured ones on average (21% of the mean depth), though both in gaps of over 3.5 eV were 0.8 eV too high. Formation energies were checked only for 8 interstitial 3d metals in Si, and were 0.43 eV (16%) from measured ones on average, and mostly too low.", "formation_energies": "They are VASP's, all lowered by 0.02 eV, which is our DFT code's difference from it on single points at a charge of 0, each with its own elements. That is because VASP's PAW files here are lighter."}, "values": {"host_band_gap_in_HSE06_eV": 3.21, "stable_charges": [2, 1, 0, -1], "transition_levels": [{"charges": "+2/+1", "above_valence_band_eV": 0.92, "below_conduction_band_eV": 2.29}, {"charges": "+1/0", "above_valence_band_eV": 1.36, "below_conduction_band_eV": 1.85}, {"charges": "0/-1", "above_valence_band_eV": 1.96, "below_conduction_band_eV": 1.26}], "formation_energy_with_fermi_level_at_valence_band_top_eV": {"+2": -0.8, "+1": 0.12, "0": 1.48, "-1": 3.44}, "formation_energy_with_fermi_level_in_mid_gap_eV": 1.48, "growth_for_these_energies": {"favours_the_defect": "most", "chemical_potentials_from_elements_at_0_K_eV": {"Mn": -0.43, "Ga": -0.27}, "in_equilibrium_with": ["N₂ gas at 1000 K and 1 bar", "solid Mn₃N₂ from the Materials Project"]}, "unpaired_electrons": {"+2": 2, "+1": 3, "0": 4, "-1": 5}, "capture_of_a_carrier": {"charge_before": 1, "captures": "electron", "zero_phonon_line_eV": 1.85, "relaxation_energy_eV": 0.65, "mean_phonon_energy_meV": 77, "huang_rhys_factor": 8.5, "classical_barrier_to_nonradiative_capture_eV": 0.55, "emission_peak_if_radiative_eV": 1.2, "emission_width_at_300_K_eV": 0.56}}, "bader_charges": {"method": "Bader's partition of r²SCAN's density in our DFT code, on VASP's structures and spins, in units of e. They are usually much smaller than formal charges.", "by_the_cell's_charge": {"+2": {"guest": 1.69, "atom_that_it_replaces": 1.67, "nearest_neighbours": [{"element": "N", "count": 4, "mean_charge": -1.45, "in_the_perfect_crystal": -1.67}]}, "+1": {"guest": 1.63, "atom_that_it_replaces": 1.67, "nearest_neighbours": [{"element": "N", "count": 4, "mean_charge": -1.55, "in_the_perfect_crystal": -1.67}]}, "0": {"guest": 1.51, "atom_that_it_replaces": 1.67, "nearest_neighbours": [{"element": "N", "count": 4, "mean_charge": -1.64, "in_the_perfect_crystal": -1.67}]}, "−1": {"guest": 1.3, "atom_that_it_replaces": 1.67, "nearest_neighbours": [{"element": "N", "count": 4, "mean_charge": -1.71, "in_the_perfect_crystal": -1.67}]}}}, "second_code": {"method": "Our DFT code repeated the stable states in r²SCAN as single points on VASP's structures and spins, with its own PAW files and its own energies of the elements. It then searched each for a lower electronic state, with the spin free and the atoms held. The structures, the band edges, any change in a larger supercell and any hydrogen-like estimate are taken from the first calculation, so those aren't checked.", "levels_above_valence_band": {"(+2/+1)": {"VASP_eV": 0.92, "dft_eV": 0.96, "difference_as_percent_of_the_gap": 1.2}, "(+1/0)": {"VASP_eV": 1.36, "dft_eV": 1.38, "difference_as_percent_of_the_gap": 0.7}, "(0/−1)": {"VASP_eV": 1.96, "dft_eV": 1.97, "difference_as_percent_of_the_gap": 0.3}}, "formation_energy_from_the_elements_in_mid_gap": {"VASP_eV": 1.34, "dft_eV": 1.32, "difference_as_percent": -1.6}, "search_by_charge": {"+2": "It found no state more than 0.05 eV lower.", "+1": "It found no state more than 0.05 eV lower.", "0": "It found no state more than 0.05 eV lower.", "−1": "It found no state more than 0.05 eV lower."}}}, "HSE06": {"method": {"name": "HSE06 supercell at one k-point, with the atoms relaxed from where r²SCAN left them after a search in PBEsol, and corrected for its size, with r²SCAN's changes of energy in a larger supercell of 140 atoms", "program": "Our DFT code, after the semilocal runs in VASP 6.6.1, with our own scripts for the search, the relaxations and the size correction", "known_error": "As it's run here, against 45 measured levels of 3d metals on a site (19 in Si or Ge), this method was 0.18 eV off on average, or 16% of the gap (101% at worst), where guessing mid-gap is 24% off. Any that it didn't find in the gap (7) count as at its edge. That missed our pass mark, since it often mistook the change from one guest to another. As it's run here, 30 levels of 3d metals were 0.18 eV from measured ones on average, or 21% of their mean depth. Any that it didn't find in the gap (5) count as at its edge. The tests of the method as it's run here weren't blind: the calculation, and our rules for which values count, were refined after results on those cases had been seen, though nothing was fitted to them."}, "values": {"host_band_gap_eV": 3.21, "stable_charges": [2, 1, 0, -1], "transition_levels": [{"charges": "+2/+1", "above_valence_band_eV": 0.47, "below_conduction_band_eV": 2.75}, {"charges": "+1/0", "above_valence_band_eV": 0.88, "below_conduction_band_eV": 2.33}, {"charges": "0/-1", "above_valence_band_eV": 1.59, "below_conduction_band_eV": 1.62}], "capture_of_a_carrier": {"charge_before": 0, "captures": "electron", "zero_phonon_line_eV": 1.62, "relaxation_energy_eV": 0.67, "mean_phonon_energy_meV": 78, "huang_rhys_factor": 8.7, "classical_barrier_to_nonradiative_capture_eV": 0.33, "emission_peak_if_radiative_eV": 0.95, "emission_width_at_300_K_eV": 0.57}}, "second_code": {"method": "For a random sample, VASP repeated this study in HSE06 with its own PAW files, from the same structures of r²SCAN's, which it relaxed. It shares the host's gap, the step from the supercell's k-point to the valence-band top, the permittivity and r²SCAN's changes in a larger supercell. It tried only the spins that r²SCAN had, and made no search for a lower state.", "levels_above_valence_band": {"(+2/+1)": {"dft_eV": 0.47, "VASP_eV": 0.43, "difference_as_percent_of_the_gap": -1.0}, "(+1/0)": {"dft_eV": 0.88, "VASP_eV": 0.86, "difference_as_percent_of_the_gap": -0.7}, "(0/−1)": {"dft_eV": 1.59, "VASP_eV": 1.56, "difference_as_percent_of_the_gap": -0.9}}, "formation_energy_from_the_elements_in_mid_gap": {"dft_eV": 1.14, "VASP_eV": 1.15, "difference_as_percent": 1.2}}}, "DD-RSH-CAM": {"method": {"name": "DD-RSH-CAM supercell at one k-point, with the atoms relaxed from where r²SCAN left them after a search in PBEsol, and corrected for its size, with r²SCAN's changes of energy in a larger supercell of 140 atoms", "program": "Our DFT code, after the semilocal runs in VASP 6.6.1, with our own scripts for the search, the relaxations and the size correction", "known_error": "As it's run here, against 42 measured levels of 3d metals on a site (19 in Si or Ge), this method was 0.23 eV off on average, or 19% of the gap (89% at worst), where guessing mid-gap is 24% off. Any that it didn't find in the gap (7) count as at its edge. That missed our pass mark, since it often mistook the change from one guest to another. It gave no value for 3 more. As it's run here, 27 levels of 3d metals were 0.44 eV from measured ones on average, or 51% of their mean depth. We count that as a miss. Any that it didn't find in the gap (7) count as at its edge. It gave no value for 3 more, which may be the harder ones. The tests of the method as it's run here weren't blind: the calculation, and our rules for which values count, were refined after results on those cases had been seen, though nothing was fitted to them."}, "values": {"host_band_gap_eV": 3.63, "stable_charges": [2, 1, 0, -1], "transition_levels": [{"charges": "+2/+1", "above_valence_band_eV": 0.27, "below_conduction_band_eV": 3.36}, {"charges": "+1/0", "above_valence_band_eV": 0.77, "below_conduction_band_eV": 2.87}, {"charges": "0/-1", "above_valence_band_eV": 1.59, "below_conduction_band_eV": 2.04}], "capture_of_a_carrier": {"charge_before": 0, "captures": "electron", "zero_phonon_line_eV": 2.04, "relaxation_energy_eV": 0.64, "mean_phonon_energy_meV": 79, "huang_rhys_factor": 8.1, "classical_barrier_to_nonradiative_capture_eV": 0.77, "emission_peak_if_radiative_eV": 1.4, "emission_width_at_300_K_eV": 0.55}}, "second_code": {"method": "For a random sample, VASP repeated this study in DD-RSH-CAM with its own PAW files, from the same structures of r²SCAN's, which it relaxed. It shares the host's gap, the step from the supercell's k-point to the valence-band top, the permittivity and r²SCAN's changes in a larger supercell. It tried only the spins that r²SCAN had, and made no search for a lower state.", "levels_above_valence_band": {"(+2/+1)": {"dft_eV": 0.27, "VASP_eV": 0.3, "difference_as_percent_of_the_gap": 0.8}, "(+1/0)": {"dft_eV": 0.77, "VASP_eV": 0.8, "difference_as_percent_of_the_gap": 0.9}, "(0/−1)": {"dft_eV": 1.59, "VASP_eV": 1.59, "difference_as_percent_of_the_gap": -0.1}}}}}, "agreement": "The functionals r²SCAN, HSE06 and DD-RSH-CAM agree that this defect can turn positive (a donor level) or negative (an acceptor level), and that it is stable at a charge of +2, +1, 0 and −1. A level counts here however deep it is, and needn't dope the crystal. Of the levels that can be compared, (+2/+1) differs most: r²SCAN, HSE06 and DD-RSH-CAM put it 29%, 15% and 7% of the way up their gaps, and differ by 22% of the gap. These results aren't independent: the hybrids start from r²SCAN's structures and spins, or from each other's, and try no other charge, and r²SCAN takes HSE06's band edges.", "formation_energy_from_the_elements_in_mid_gap": {"about": "The guest comes from its element at 0 K, and any atom that it replaces returns to its own, so no compound limits their chemical potentials. The Fermi level is in the middle of HSE06's gap, and each method has its own lowest charge there. The elements have r²SCAN's structures and magnetic orders in each method, but for weak moments and moves worth under 0.05 eV, and any change that r²SCAN found in a larger supercell is added in each. Unless it's noted otherwise, the r²SCAN and rev-vdW-DF2 values are VASP's, shifted by our DFT code's difference from it on single points in r²SCAN. The HSE06 value comes from the same code and supercells as its levels, with no dispersion forces. The rev-vdW-DF2 value comes from single points in VASP on r²SCAN's structures and spins, at each charge within 0.5 eV of the lowest in r²SCAN. HSE06's and rev-vdW-DF2's formation energies haven't been checked against measurements. The charge in mid-gap is 0 in r²SCAN, −1 in HSE06, +1 in rev-vdW-DF2. HSE06's value rests on elemental Mn, and a hybrid is poorly suited to a magnetic metal.", "r²SCAN": {"program": "VASP, shifted towards our DFT code", "charge": 0, "energy_eV": 1.32}, "HSE06": {"program": "our DFT code", "charge": -1, "energy_eV": 1.14, "by_charge_with_fermi_level_at_valence_band_top_eV": {"+2": -0.19, "+1": 0.27, "0": 1.16, "−1": 2.75}}, "rev-vdW-DF2": {"program": "VASP, shifted towards our DFT code", "charge": 1, "energy_eV": 1.69}, "agreement": {"on_the_sign": "they agree", "spread_eV": 0.55, "spread_as_percent_of_the_mean_size": 40}}, "explaining_quantities": {"about": "These are for the first supercell, and the charges that came out stable, except those whose energy is only an estimate. Each functional relaxes from the last one's structure, and stops once it's predicted to gain under 8 meV more (16 in r²SCAN, after its first step), so distances may be a few hundredths of an Å off its own minimum, or still the last one's. One k-point can split bonds that should be equal, by as much as 6% for a soft centre in a narrow gap, and so a splitting of that size doesn't show a real distortion. A guest's move off its site may be false too. Orbitals are Kohn–Sham ones at the supercell's one k-point, which misses the band edges, and count from that functional's own valence-band top with no correction for the cell's charge, so they aren't transition levels. The nearest atoms needn't all be bonded.", "host_band_edges_on_r²SCAN's_structure_with_the_mean_potentials_aligned": {"r²SCAN": {"valence_band_top_eV": 0.0, "conduction_band_bottom_eV": 2.33}, "HSE06": {"valence_band_top_eV": -0.56, "conduction_band_bottom_eV": 2.65}}, "host_static_permittivity_in_r²SCAN_principal_values": [9.6, 9.6, 10.6], "r²SCAN": {"moments_and_shares": "within VASP's atomic spheres", "nearest_atoms_of_the_replaced_atom_Å": {"N": [1.95, 1.95, 1.95, 1.95]}, "by_charge": {"+2": {"nearest_atoms_Å": {"N": [1.81, 1.82, 1.82, 1.82]}, "guest_off_its_site_Å": 0.02, "largest_move_of_a_host_atom_Å": 0.15, "the_cell's_moment_μB": 2, "moment_on_the_guest_μB": 1.98, "highest_filled_orbital": {"eV": -0.27, "percent_on_the_guest": 2}, "lowest_empty_orbital": {"eV": 1.12, "percent_on_the_guest": 56}}, "+1": {"nearest_atoms_Å": {"N": [1.88, 1.88, 1.9, 1.91]}, "guest_off_its_site_Å": 0.03, "largest_move_of_a_host_atom_Å": 0.11, "the_cell's_moment_μB": 3, "moment_on_the_guest_μB": 2.86, "highest_filled_orbital": {"eV": 0.58, "percent_on_the_guest": 50}, "lowest_empty_orbital": {"eV": 1.23, "percent_on_the_guest": 57}}, "0": {"nearest_atoms_Å": {"N": [1.95, 1.97, 1.98, 1.99]}, "guest_off_its_site_Å": 0.02, "largest_move_of_a_host_atom_Å": 0.07, "the_cell's_moment_μB": 4, "moment_on_the_guest_μB": 3.63, "highest_filled_orbital": {"eV": 0.91, "percent_on_the_guest": 52}, "lowest_empty_orbital": {"eV": 1.41, "percent_on_the_guest": 56}}, "-1": {"nearest_atoms_Å": {"N": [2.05, 2.05, 2.05, 2.06]}, "guest_off_its_site_Å": 0.02, "largest_move_of_a_host_atom_Å": 0.12, "the_cell's_moment_μB": 5, "moment_on_the_guest_μB": 4.28, "highest_filled_orbital": {"eV": 1.49, "percent_on_the_guest": 58}, "lowest_empty_orbital": {"eV": 3.43, "percent_on_the_guest": 1}}}}, "HSE06": {"moments_and_shares": "Hirshfeld's and Voronoi's, in our DFT code", "nearest_atoms_of_the_replaced_atom_Å": {"N": [1.95, 1.95, 1.95, 1.95]}, "by_charge": {"+2": {"nearest_atoms_Å": {"N": [1.81, 1.81, 1.81, 1.81]}, "guest_off_its_site_Å": 0.02, "largest_move_of_a_host_atom_Å": 0.16, "the_cell's_moment_μB": 2, "moment_on_the_guest_μB": 2.13, "highest_filled_orbital": {"eV": -0.31, "percent_on_the_guest": 0}, "lowest_empty_orbital": {"eV": 1.89, "percent_on_the_guest": 43}}, "+1": {"nearest_atoms_Å": {"N": [1.88, 1.88, 1.9, 1.91]}, "guest_off_its_site_Å": 0.03, "largest_move_of_a_host_atom_Å": 0.11, "the_cell's_moment_μB": 3, "moment_on_the_guest_μB": 2.99, "highest_filled_orbital": {"eV": 0.09, "percent_on_the_guest": 26}, "lowest_empty_orbital": {"eV": 1.96, "percent_on_the_guest": 45}}, "0": {"nearest_atoms_Å": {"N": [1.95, 1.97, 1.98, 2.01]}, "guest_off_its_site_Å": 0.02, "largest_move_of_a_host_atom_Å": 0.06, "the_cell's_moment_μB": 4, "moment_on_the_guest_μB": 3.69, "highest_filled_orbital": {"eV": 0.42, "percent_on_the_guest": 28}, "lowest_empty_orbital": {"eV": 2.25, "percent_on_the_guest": 48}}, "-1": {"nearest_atoms_Å": {"N": [2.06, 2.06, 2.06, 2.07]}, "guest_off_its_site_Å": 0.01, "largest_move_of_a_host_atom_Å": 0.13, "the_cell's_moment_μB": 5, "moment_on_the_guest_μB": 4.39, "highest_filled_orbital": {"eV": 1.05, "percent_on_the_guest": 38}, "lowest_empty_orbital": {"eV": 4.32, "percent_on_the_guest": 1}}}}, "DD-RSH-CAM": {"moments_and_shares": "Hirshfeld's and Voronoi's, in our DFT code", "nearest_atoms_of_the_replaced_atom_Å": {"N": [1.95, 1.95, 1.95, 1.95]}, "by_charge": {"+2": {"nearest_atoms_Å": {"N": [1.88, 1.88, 1.88, 1.88]}, "guest_off_its_site_Å": 0.02, "largest_move_of_a_host_atom_Å": 0.09, "the_cell's_moment_μB": 2, "moment_on_the_guest_μB": 3.33, "highest_filled_orbital": {"eV": -0.32, "percent_on_the_guest": 0}, "lowest_empty_orbital": {"eV": 1.76, "percent_on_the_guest": 27}}, "+1": {"nearest_atoms_Å": {"N": [1.93, 1.93, 1.94, 1.95]}, "guest_off_its_site_Å": 0.04, "largest_move_of_a_host_atom_Å": 0.06, "the_cell's_moment_μB": 3, "moment_on_the_guest_μB": 3.66, "highest_filled_orbital": {"eV": -0.14, "percent_on_the_guest": 12}, "lowest_empty_orbital": {"eV": 2.08, "percent_on_the_guest": 29}}, "0": {"nearest_atoms_Å": {"N": [1.93, 1.99, 2.01, 2.06]}, "guest_off_its_site_Å": 0.04, "largest_move_of_a_host_atom_Å": 0.07, "the_cell's_moment_μB": 4, "moment_on_the_guest_μB": 3.96, "highest_filled_orbital": {"eV": 0.11, "percent_on_the_guest": 13}, "lowest_empty_orbital": {"eV": 2.65, "percent_on_the_guest": 43}}, "-1": {"nearest_atoms_Å": {"N": [2.07, 2.07, 2.07, 2.09]}, "guest_off_its_site_Å": 0.01, "largest_move_of_a_host_atom_Å": 0.14, "the_cell's_moment_μB": 5, "moment_on_the_guest_μB": 4.52, "highest_filled_orbital": {"eV": 0.71, "percent_on_the_guest": 24}, "lowest_empty_orbital": {"eV": 4.85, "percent_on_the_guest": 1}}}}}, "structure": {"host": {"relaxed_in": "r²SCAN", "relaxed_by": "our DFT code", "cell": {"a": 3.184, "c": 5.184}, "sites": [["Ga", "2b", "1/3", "2/3", 0], ["N", "2b", "1/3", "2/3", 0.3768]], "starting_structure": "a calculated one from the Materials Project"}, "defect_in_r²SCAN": {"supercell_vectors_Å": [[9.552, 0.0, 0.0], [4.776, 8.272, 0.0], [0.0, 0.0, 10.369]], "the_16_nearest_atoms_from_the_guest_by_charge_Å": {"+2": [["N", 0.0, 0.0, 1.81], ["N", 1.5, -0.85, -0.58], ["N", 0.02, 1.72, -0.58], ["N", -1.5, -0.86, -0.58], ["Ga", 0.0, 1.83, -2.62], ["Ga", 1.58, -0.91, -2.62], ["Ga", -1.58, -0.91, -2.62], ["Ga", -3.21, 0.04, 0.04], ["Ga", -1.57, -2.8, 0.04], ["Ga", 0.0, 1.88, 2.6], ["Ga", 1.63, -0.94, 2.6], ["Ga", -1.63, -0.94, 2.6], ["Ga", -1.63, 2.77, 0.04], ["Ga", 1.59, -2.8, 0.04], ["Ga", 1.64, 2.77, 0.04], ["Ga", 3.22, 0.04, 0.04]], "+1": [["N", -0.02, 0.02, 1.88], ["N", -1.54, -0.91, -0.59], ["N", -0.04, 1.81, -0.56], ["N", 1.54, -0.96, -0.59], ["Ga", -0.02, 1.82, -2.57], ["Ga", 1.57, -0.95, -2.58], ["Ga", 3.18, 0.0, 0.04], ["Ga", -1.6, -0.93, -2.59], ["Ga", 1.6, 2.76, 0.05], ["Ga", 1.59, -0.94, 2.6], ["Ga", -3.2, 0.01, 0.04], ["N", -0.01, -0.01, -3.21], ["Ga", -0.03, 1.86, 2.61], ["Ga", -1.63, -0.93, 2.61], ["Ga", -1.59, -2.79, 0.04], ["Ga", -1.64, 2.77, 0.05]], "0": [["N", -1.58, -0.91, -0.68], ["N", 1.6, -0.96, -0.62], ["N", -0.03, 1.87, -0.62], ["N", 0.05, 0.03, 1.99], ["Ga", -1.56, -0.9, 2.6], ["Ga", 1.58, -0.93, -2.58], ["Ga", -1.57, -2.75, 0.0], ["Ga", -0.01, 1.84, -2.58], ["Ga", -3.17, 0.02, 0.0], ["Ga", 3.18, 0.0, 0.02], ["Ga", 1.59, 2.76, 0.02], ["Ga", -1.6, -0.92, -2.62], ["Ga", 1.6, -2.77, 0.02], ["Ga", 1.62, -0.92, 2.61], ["Ga", 0.01, 1.86, 2.61], ["Ga", -1.6, 2.78, 0.02]], "-1": [["N", -0.01, 0.0, 2.05], ["N", 1.67, -0.96, -0.7], ["N", -1.68, -0.96, -0.7], ["N", 0.0, 1.93, -0.7], ["Ga", 1.58, -0.92, 2.58], ["Ga", -0.01, 1.83, 2.58], ["Ga", -1.59, -0.92, 2.58], ["Ga", 1.6, -2.75, -0.02], ["Ga", 3.18, -0.01, -0.02], ["Ga", -1.6, -2.75, -0.02], ["Ga", 1.58, 2.76, -0.02], ["Ga", -3.18, -0.01, -0.02], ["Ga", -1.58, 2.76, -0.02], ["Ga", 1.59, -0.92, -2.61], ["Ga", -0.01, 1.84, -2.6], ["Ga", -1.6, -0.92, -2.61]]}}}, "notes": {"on all the methods": ["Charges from +4 to −2 were calculated, in a supercell of 72 atoms whose images lie 9.6 Å apart. There, at one mean-value k-point, away from Γ, VASP relaxed 54 defect structures with PBEsol, and then, with r²SCAN, the best at each charge that the defect held. A relaxation stops, often at its first step in the second functional, once it is predicted to gain under 4 meV more in the first or 8 meV in the second (16 after its first step), and that gain is counted. One that runs out of steps may have up to 50 meV left. The size correction (after Kumagai and Oba) uses a static permittivity of 9.6 to 10.6 by axis. Of the structures in PBEsol, 16 began from random distortions, at charges of +2, +1, 0 and −1. Where PBEsol left other forms near the best there, the lowest few were relaxed in r²SCAN too. That stage found no clearly lower state that is counted.", "Only the nearest neighbours are listed, so longer bonds may be left out.", "Every value leaves out spin–orbit coupling, which in r²SCAN hardly changes the host's gap.", "The host was relaxed with its symmetry kept. On a coarser k-mesh that both codes took, VASP's gap with the supercell's PAW files differs from our DFT code's in HSE06 by −0.009 eV (−0.3%), and in DD-RSH-CAM by −0.003 eV (−0.1%).", "DD-RSH-CAM's share of exact exchange comes from the electronic permittivity in r²SCAN, and wasn't made self-consistent. Fitted to the screening in the random-phase approximation on r²SCAN's bands, its inverse range is 1.44 Å⁻¹.", "The search can still miss a lower structure. In 91 settled defects of a random sample, twelve further random starting structures at each charge that they held lowered the least energy at some Fermi level by over 0.1 eV in 11, in r²SCAN's first supercell. The median of those falls was 0.4 eV (17% of the gap), and the largest 1.9 eV. Counting unstable charges too, 27 of 424 states fell by over 0.1 eV. This record's values include no such further random structures.", "To scale any error here, 0.1 eV is 3.1% of this crystal's gap in HSE06. The tests and other runs of ours that the methods' notes cite mostly used earlier builds of the programs."], "on r²SCAN": ["Aligned by the mean electrostatic potential, HSE06's valence-band top lies 0.56 eV below r²SCAN's, and its conduction-band bottom 0.32 eV above r²SCAN's, whose gap is 2.33 eV with the supercell's settings. Unless it is said below, a deep level stays put while those edges move, so its depth changes by that edge's shift.", "With r²SCAN, VASP also relaxed the states that are stable or nearly so in a larger supercell, of 140 atoms whose images lie 12.2 Å apart, and corrected them likewise. That changed their energies by +0.01 eV at +2, +0.12 eV at +1, +0.11 eV at 0 and −0.04 eV at −1. The results include those changes, while the structures and the relaxation that follows a capture are the first cell's. Any other charge takes the change of the nearest one that was repeated. Counting from the valence-band top, the first cell alone gave (+2/+1) at 0.82 eV; (+1/0) at 1.37 eV; (0/−1) at 2.10 eV. A still larger cell might move (+2/+1), (0/−1) and the formation energy by up to as much again, either way.", "At a charge of +2, with two unpaired electrons and 87% of the atoms' spin on one Mn, it has 4 N at 1.82 Å, where Ga had 4 N at 1.95 Å. At a charge of +1, with three unpaired electrons and 90% of the atoms' spin on one Mn, it has 4 N at 1.88 to 1.91 Å, where Ga had 4 N at 1.95 Å. At a charge of 0, with four unpaired electrons and 93% of the atoms' spin on one Mn, it has 4 N at 1.95 to 1.99 Å, where Ga had 4 N at 1.95 Å. At a charge of −1, with five unpaired electrons and 94% of the atoms' spin on one Mn, it has 4 N at 2.05 Å, where Ga had 4 N at 1.95 Å.", "At a charge of +1 the defect can capture an electron from the conduction-band bottom, which frees 1.85 eV. The atoms then move, by 1.2 amu^½ Å in mass-weighted distance, and give 0.65 eV to phonons, so the emission peaks at 1.20 eV. Of that relaxation, 0.16 eV is the correction for the cell's size, mostly for the ions' polarisation beyond it. The motion and its forces are only those within the cell. By the forces that set off that motion, the phonons' mean energy is 77 meV, and so the Huang–Rhys factor is 8.5. That makes the band 0.53 eV wide at half its height in the cold, and 0.56 eV at 300 K. The two states' parabolas cross 0.55 eV up, which is the classical barrier to capture without light. Any error in HSE06's gap passes into these energies. Stiff modes rule the phonons' mean energy, so the Huang–Rhys factor is a lower bound. This isn't the light of a transition within Mn's own d or f shells, which wasn't calculated. In our tests of an earlier version of this method in GaN, emission peaks were 0.15 to 0.9 eV too low, or 4 to 26% of its gap.", "Where Mn has a partly filled d or f shell, its levels are less sure, since r²SCAN misplaces such a shell.", "No formation energy is given at a charge of +4 or −2, where the spin that lay lowest in PBEsol had some of its charge in a band, so that the one that was kept may be an excited state.", "N₂ is taken as no richer than at 1000 K and 1 bar, and all else is at 0 K. With the Fermi level less than 0.40 eV above the valence-band top its energy is below zero, so it would form until it had pushed the Fermi level back.", "HSE06 often makes so wide a gap too narrow, by a few tenths of an eV or, in the widest, by over 2 eV, so levels may lie further from one edge or both than is given, and one just inside the true gap may be missed. The edges' error also passes into the formation energies of charged states, and of those with a shallow or localised carrier.", "The chemical potentials rest on energies at 0 K in r²SCAN, by our DFT code, of the elements, the host and any competing phases, each relaxed within its symmetry and searched for lower magnetic states in small cells. Those phases were picked from lists of known and predicted crystals by earlier calculations and learned potentials' estimates, so one may have been missed. Unmeasured cells that seem to be only the host with a little of the guest weren't counted."], "on HSE06": ["Our DFT code then relaxed the perfect cell and eight of the defect's structures in HSE06, on the same lattice. The perfect cell's atoms hardly moved. The valence-band top and the gap of 3.21 eV are HSE06's by our DFT code for the crystal's own cell, whose atoms were relaxed likewise, but on a k-mesh and with its symmetry kept. That hardly changed the gap.", "At each structure's end our DFT code searched for a lower electronic state, with the net spin free. The atoms were held in that search, so it can miss a state that is lower only once they have moved. At a charge of −2 it found a state 3.03 eV lower, with a net moment of 4.0 μB, which isn't counted, since a carrier is in a band or a wide orbital there, which gains too much by exchange with itself in so small a cell.", "With r²SCAN, VASP also relaxed the states that are stable or nearly so in a larger supercell, of 140 atoms whose images lie 12.2 Å apart, and corrected them likewise. That changed their energies by +0.01 eV at +2, +0.12 eV at +1, +0.11 eV at 0 and −0.04 eV at −1. HSE06 wasn't run in that cell, and its energies at those charges are given the same changes. A still larger cell might move a level by up to as much again, either way. Any other charge takes the change of the nearest one that was repeated.", "As the Fermi level rises through the gap, the defect's charge goes from +2 to +1, then 0, then −1. (+2/+1) lies 0.47 eV above the valence-band top and 2.75 eV below the conduction-band bottom. (+1/0) lies 0.88 eV above the valence-band top and 2.33 eV below the conduction-band bottom. (0/−1) lies 1.59 eV above the valence-band top and 1.62 eV below the conduction-band bottom.", "Counting from the valence-band top, the study from r²SCAN's energies, in the same gap, has (+2/+1) at 0.92 eV; (+1/0) at 1.36 eV; (0/−1) at 1.96 eV.", "At a charge of +2, with two unpaired electrons and 86% of the atoms' spin on one Mn, it has 4 N at 1.81 Å, where Ga had 4 N at 1.95 Å. At a charge of +1, with three unpaired electrons and 89% of the atoms' spin on one Mn, it has 4 N at 1.88 to 1.91 Å, where Ga had 4 N at 1.95 Å. At a charge of 0, with four unpaired electrons and 90% of the atoms' spin on one Mn, it has 4 N at 1.95 to 2.01 Å, where Ga had 4 N at 1.95 Å. At a charge of −1, with five unpaired electrons and 88% of the atoms' spin on one Mn, it has 4 N at 2.06 Å, where Ga had 4 N at 1.95 Å.", "The defect's own relaxation in HSE06 gained 0.16 eV at +4, 0.01 eV at +2, 0.00 eV at +1, 0.01 eV at 0, 0.01 eV at −1 and 0.02 eV at −2.", "At a charge of 0 the defect can capture an electron from the conduction-band bottom, which frees 1.62 eV. The atoms then move, by 1.2 amu^½ Å in mass-weighted distance, and give 0.67 eV to phonons, so the emission peaks at 0.95 eV. Of that relaxation, 0.17 eV is the correction for the cell's size, mostly for the ions' polarisation beyond it. The motion and its forces are only those within the cell. By the forces that set off that motion, the phonons' mean energy is 78 meV, and so the Huang–Rhys factor is 8.7. That makes the band 0.54 eV wide at half its height in the cold, and 0.57 eV at 300 K. The two states' parabolas cross 0.33 eV up, which is the classical barrier to capture without light. Any error in HSE06's gap passes into these energies. Stiff modes rule the phonons' mean energy, so the Huang–Rhys factor is a lower bound. This isn't the light of a transition within Mn's own d or f shells, which wasn't calculated. This hybrid's light, as it's calculated here, wasn't checked against measurement.", "Where Mn has a partly filled d or f shell, its levels are less sure, since its starting structures and spins come from semilocal functionals, and a hybrid too can misplace such a shell.", "HSE06 often makes so wide a gap too narrow, by a few tenths of an eV or, in the widest, by over 2 eV, so levels may lie further from one edge or both than is given, and one just inside the true gap may be missed."], "on DD-RSH-CAM": ["Our DFT code then relaxed the perfect cell and eight of the defect's structures in DD-RSH-CAM, on the same lattice. The perfect cell's atoms hardly moved. The valence-band top and the gap of 3.63 eV are DD-RSH-CAM's by our DFT code for the crystal's own cell, whose atoms were relaxed likewise, but on a k-mesh and with its symmetry kept. That hardly changed the gap. DD-RSH-CAM's share of exact exchange falls from 100% at short range to 18% at long range, which is the inverse of the crystal's electronic permittivity, and is half way between at 0.3 Å.", "At each structure's end our DFT code searched for a lower electronic state, with the net spin free. The atoms were held in that search, so it can miss a state that is lower only once they have moved. At a charge of +4 it found a state 0.57 eV lower, with a net moment of 0.0 μB, which isn't counted, since a carrier is in a band or a wide orbital there, which gains too much by exchange with itself in so small a cell.", "With r²SCAN, VASP also relaxed the states that are stable or nearly so in a larger supercell, of 140 atoms whose images lie 12.2 Å apart, and corrected them likewise. That changed their energies by +0.01 eV at +2, +0.12 eV at +1, +0.11 eV at 0 and −0.04 eV at −1. DD-RSH-CAM wasn't run in that cell, and its energies at those charges are given the same changes. A still larger cell might move a level by up to as much again, either way. Any other charge takes the change of the nearest one that was repeated.", "As the Fermi level rises through the gap, the defect's charge goes from +2 to +1, then 0, then −1. (+2/+1) lies 0.27 eV above the valence-band top and 3.36 eV below the conduction-band bottom. (+1/0) lies 0.77 eV above the valence-band top and 2.87 eV below the conduction-band bottom. (0/−1) lies 1.59 eV above the valence-band top and 2.04 eV below the conduction-band bottom.", "Counting from the valence-band top, the study from r²SCAN's energies, in HSE06's gap of 3.2 eV, has (+2/+1) at 0.92 eV; (+1/0) at 1.36 eV; (0/−1) at 1.96 eV. That puts (+2/+1) 2.29 eV, (+1/0) 1.85 eV and (0/−1) 1.26 eV below HSE06's conduction-band bottom.", "At a charge of +2, with two unpaired electrons and 70% of the atoms' spin on one Mn, it has 4 N at 1.88 Å, where Ga had 4 N at 1.95 Å. At a charge of +1, with three unpaired electrons and 81% of the atoms' spin on one Mn, it has 4 N at 1.94 Å, where Ga had 4 N at 1.95 Å. At a charge of 0, with four unpaired electrons and 90% of the atoms' spin on one Mn, it has 4 N at 1.93 to 2.06 Å, where Ga had 4 N at 1.95 Å. At a charge of −1, with five unpaired electrons and 90% of the atoms' spin on one Mn, it has 4 N at 2.08 Å, where Ga had 4 N at 1.95 Å.", "In DD-RSH-CAM some of the charge is in a band at a charge of −2, so that state is left out.", "The defect's own relaxation in DD-RSH-CAM gained 0.31 eV at +4, 0.10 eV at +2, 0.06 eV at +1, 0.04 eV at 0 and 0.02 eV at −1.", "At a charge of 0 the defect can capture an electron from the conduction-band bottom, which frees 2.04 eV. The atoms then move, by 1.1 amu^½ Å in mass-weighted distance, and give 0.64 eV to phonons, so the emission peaks at 1.40 eV. Of that relaxation, 0.17 eV is the correction for the cell's size, mostly for the ions' polarisation beyond it. The motion and its forces are only those within the cell. By the forces that set off that motion, the phonons' mean energy is 79 meV, and so the Huang–Rhys factor is 8.1. That makes the band 0.53 eV wide at half its height in the cold, and 0.55 eV at 300 K. The two states' parabolas cross 0.77 eV up, which is the classical barrier to capture without light. Any error in DD-RSH-CAM's gap passes into these energies. Stiff modes rule the phonons' mean energy, so the Huang–Rhys factor is a lower bound. This isn't the light of a transition within Mn's own d or f shells, which wasn't calculated. This hybrid's light, as it's calculated here, wasn't checked against measurement.", "Where Mn has a partly filled d or f shell, its levels are less sure, since its starting structures and spins come from semilocal functionals, and a hybrid too can misplace such a shell. That near the valence-band top, and at so high a charge, (+2/+1) may not lie in the gap at all, given the error of the correction for the cell's size."]}, "run_times": ["HSE06 single point, with a search for lower states, in our DFT code (72 atoms): 183 s on 8 vCPUs (AMD EPYC).", "HSE06 relaxation, with a search for lower states, in our DFT code (72 atoms): 93 s on 8 vCPUs (AMD EPYC).", "HSE06 band edges of the host in our DFT code (4 atoms): 6 s on 16 vCPUs (AMD EPYC).", "HSE06 relaxation of the host's own cell in our DFT code (4 atoms): 14 s on 8 vCPUs (Intel Xeon).", "HSE06 band edges of the host in our DFT code (4 atoms): 13 s on 8 vCPUs (AMD EPYC).", "HSE06 relaxation, with a search for lower states, in our DFT code, 7 runs (72 atoms): 22 to 30 s each on one H100.", "HSE06 relaxation, with a search for lower states, in our DFT code (72 atoms): 20 s on one H200.", "DD-RSH-CAM single point, with a search for lower states, in our DFT code (72 atoms): 326 s on 8 vCPUs (AMD EPYC).", "DD-RSH-CAM relaxation, with a search for lower states, in our DFT code (72 atoms): 157 s on 8 vCPUs (AMD EPYC).", "DD-RSH-CAM band edges of the host in our DFT code (4 atoms): 7 s on 16 vCPUs (AMD EPYC).", "DD-RSH-CAM relaxation of the host's own cell in our DFT code (4 atoms): 15 s on 8 vCPUs (AMD EPYC).", "DD-RSH-CAM band edges of the host in our DFT code (4 atoms): 21 s on 8 vCPUs (Intel Xeon).", "DD-RSH-CAM relaxation, with a search for lower states, in our DFT code, 5 runs (72 atoms): 35 to 63 s each on one H100.", "DD-RSH-CAM relaxation, with a search for lower states, in our DFT code, 3 runs (72 atoms): 34 to 55 s each on one H200.", "HSE06 single point, with a search for lower states, in our DFT code (72 atoms): 15 s on one H100.", "DD-RSH-CAM single point, with a search for lower states, in our DFT code (72 atoms): 24 s on one H100.", "HSE06 single point of a reference in our DFT code, 2 runs (4 to 29 atoms): 38 to 1,140 s each on 8 vCPUs (AMD EPYC).", "r²SCAN single point, with a search for lower states, in our DFT code, 5 runs (72 atoms): 39 to 84 s each on 8 vCPUs (AMD EPYC).", "r²SCAN single point of a reference in our DFT code, 2 runs (4 to 29 atoms): 4 to 81 s each on 8 vCPUs (AMD EPYC)."]}